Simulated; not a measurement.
{"formula": "Sr5Nb4O15", "space_group": "P-3c1", "property": "relaxed structure and ground state", "method": {"name": "PBE+D3", "program": "dft", "in_general": "The crystal is relaxed with density functional theory in a plane-wave PAW code, using PBE+D3, with spin. That is PBE, a GGA functional, with the D3(BJ) correction for dispersion forces. DFT starts from a learned potential's guess (PET-MAD or PET-OMat) where that lies near the starting structure, and from the starting structure too where the guess goes far. A few collinear magnetic orders are tried wherever a moment survives, and the relaxation keeps the starting symmetry unless such an order lowers it. All this is at 0 K, for perfectly ordered crystals, without zero-point energy, spin–orbit coupling or a Hubbard U."}, "structure": {"cell": {"a": 5.673, "c": 22.942}, "sites": [["Sr", "2a", 0, 0, 0.25], ["Sr", "4d", "1/3", "2/3", 0.0298], ["Sr", "4d", "1/3", "2/3", 0.3585], ["Nb", "4c", 0, 0, 0.0905], ["Nb", "4d", "1/3", "2/3", 0.1972], ["O", "6f", 0.4541, 0, 0.25], ["O", "12g", 0.0996, 0.3328, 0.4446], ["O", "12g", 0.1167, 0.3317, 0.6538]], "relaxed_in": "PBE+D3", "starting_structure": "a measured one from the Crystallography Open Database", "before_relaxation": {"space_group": "P-3c1", "cell": {"a": 5.666, "c": 22.968}, "sites": [["Sr", "2a", 0, 0, 0.25], ["Sr", "4d", "1/3", "2/3", 0.0311], ["Sr", "4d", "1/3", "2/3", 0.3578], ["Nb", "4c", 0, 0, 0.0908], ["Nb", "4d", "1/3", "2/3", 0.1972], ["O", "6f", 0.4639, 0, 0.25], ["O", "12g", 0.1096, 0.3327, 0.4443], ["O", "12g", 0.1252, 0.3339, 0.6535]]}}, "values": {"volume_Å3_per_atom": 13.32, "density_g_per_cm3": 5.45, "formation_energy_eV_per_atom": -3.006, "band_gap_eV": 3.0, "least_direct_gap_eV": 3.04, "magnetic_order": "none"}, "measured": ["Measured at an unlisted temperature: a = 5.666 Å and c = 22.968 Å (Teneze et al., Zeitschrift für Kristallographie - New Crystal Structures 215, 11, 2000; COD 8101224). The relaxed volume is 0.1% larger. In the measured cell, the relaxed fractional coordinates put every atom within 0.06 Å of its measured place."], "notes_on_the_results": {"notes": ["Relaxed Sr₅Nb₄O₁₅: space group P-3c1, 48 atoms in the primitive cell, 13.32 Å³ per atom, 5.45 g/cm³", "Neighbours: Sr1 has 12 O (3 at 2.58, 6 at 2.76 and 3 at 3.10 Å) [SrO₁₂ cuboctahedron]. Sr2 has 12 O (6 at 2.53 to 2.58 and 6 at 3.27 to 3.30 Å) [distorted SrO₁₂ anticuboctahedron]. Sr3 has 12 O (6 at 2.57 to 2.60 and 6 at 2.99 to 3.13 Å) [distorted SrO₁₂ cuboctahedron]. Nb1 has 6 O (3 at 1.86 and 3 at 2.20 Å) [NbO₆ octahedron, uneven bonds, angles 81 to 103°]. Nb2 has 6 O (3 at 1.94 and 3 at 2.05 Å) [NbO₆ octahedron, angles 87 to 96°]. O1 has 2 Nb at 2.05 Å (165° apart) and 4 Sr (1 at 2.58, 2 at 2.99 and 1 at 3.10 Å). O2 has 1 Nb at 1.86 Å and 3 Sr (1 at 2.53, 1 at 2.58 and 1 at 2.60 Å). O3 has 2 Nb at 1.94 and 2.20 Å (161° apart) and 4 Sr (2 at 2.57 to 2.76 and 2 at 3.13 to 3.30 Å). The shortest Sr–Nb distance is 3.48 Å and Sr–Sr 3.55 Å.", "Formation energy: −3.006 eV per atom, from fcc Sr (space group Fm-3m), bcc Nb (space group Im-3m) and O₂ molecules.", "Magnetism: no moments survive from a start with parallel spins.", "Band gap (PBE+D3): 3.00 eV, indirect, from M to Γ. The least direct gap is 3.04 eV, at Γ."]}, "run_times": {"this_calculation": ["The learned potential PET-MAD, first guess at the structure, which DFT may not use (48 atoms): 15 s on 4 vCPUs (AMD EPYC).", "PBE+D3 single point (48 atoms, 16 k-points, spin-polarised): 20 s on 4 vCPUs (AMD EPYC).", "PBE+D3 single point (48 atoms, 98 k-points): 11 s on 16 vCPUs (AMD EPYC).", "PBE+D3 relaxation (48 atoms, 16 k-points, 7 steps): 14 s on 16 vCPUs (AMD EPYC).", "PBE+D3 single point with band energies, 2 runs (48 atoms, 16 k-points): 8 s (bands at 14 k-points) and 18 s (bands at 34 k-points) on 16 vCPUs (AMD EPYC).", "PBE+D3 single point with band energies (48 atoms, 16 k-points, bands at 6 k-points): 16 s on 4 vCPUs (AMD EPYC).", "s-dftd3, D3 dispersion energies at several volumes (48 atoms): 1 s on 4 vCPUs (AMD EPYC).", "Together these used 17 vCPU-minutes."]}}